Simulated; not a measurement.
{"formula": "Tl2CrI6", "space_group": "Fm-3m", "property": "magnetic ground state among collinear orders", "method": {"name": "r²SCAN+U+rVV10 (U = 1 eV on Cr)", "program": "dft", "known_error": "On oxides and halides with a U in our tests, it told rightly whether a magnet has a net moment or is an antiferromagnet in 158 of 184, missed measured ordered moments by 0.3 μB on average, and gave an order to 10 of 11 that really have none. Its competing phases and elements may have used any of our builds. Put on one zero, their energies agreed within 0.13 meV per atom in nine of ten, but about one magnetic run in fifty ended in another state."}, "notes": ["The moments are spins alone, and a site's is that within a sphere whose radius is about 0.4 of its atom's shortest bond.", "The values with spin–orbit coupling rest on a further run, with no atom moved and the spins started along c. All the others leave it out."], "caution": "Some of these results are doubtful; see the notes after them.", "values": {"magnetic_order": "antiferromagnetic", "kind_of_order_is_decided_in_this_method": true, "net_moment_μB_per_formula_unit": 0.0, "site_moments_μB": {"Cr": [3.1, -3.1], "I": [0.04, -0.04]}, "with_spin_orbit": {"sizes_of_spin_moments_μB": {"Cr": 3.11}}, "without_it_on_the_same_k_points": {"sizes_of_spin_moments_μB": {"Cr": 3.1}}, "list_of_orders": [{"order": "the ground state's order (spins opposed in 2/3 of the Cr–Cr pairs at 7.74 Å)", "energy_meV_per_magnetic_atom": -11.6}, {"order": "spins opposed in half of the Cr–Cr pairs at 7.74 Å", "energy_meV_per_magnetic_atom": -8.2}, {"order": "parallel spins", "energy_meV_per_magnetic_atom": 0}]}, "structure": {"cell": {"a": 10.936}, "sites": [["Tl", "8c", 0.25, 0.25, 0.25], ["Cr", "4a", 0, 0, 0], ["I", "24e", 0.2472, 0, 0]], "relaxed_in": "r²SCAN+U+rVV10 (U = 1 eV on Cr)", "starting_structure": "a guess, made by putting other elements into a structure that a learned potential had relaxed, and scaling its cell"}, "ground_state": {"method": "r²SCAN+U+rVV10", "program": "dft", "energy_above_hull_meV_per_atom": 74}, "notes_on_the_results": {"notes": ["By their coarse meshes of k-points, the list's energies can be several meV off.", "Spins are opposed in 2/3 of the Cr–Cr pairs at 7.73 Å and in none at 10.94 Å. The spins form alternating (100) layers, 5.5 Å apart. With its spins parallel, the net moment is 2.94 μB per formula unit, which counts the spin outside the spheres too.", "This is the lowest state found from seven collinear starts. The list's distances and energies, per Cr, are from rougher runs with fewer k-points, on the structure relaxed from parallel spins. With the two compared states relaxed and with the full k-points, this state lies 9.6 meV per Cr below parallel spins.", "In its magnetic order, a distortion strains the crystal by up to 0.6% and shifts atoms by up to 0.01 Å, which is averaged out in the structure that is given.", "The electrons with a U may settle in several states, and this is the lowest that a search found in this cell.", "The crystal comes out as a metal with its U, which suits insulators: a U favours moments, and an order of charges or orbitals that would open a gap can be missed.", "Spin–orbit coupling takes the ground state's density of states at the Fermi level from 0.54 to 0.65 per eV per atom."]}}